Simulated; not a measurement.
{"formula": "SrCaTe2", "space_group": "R-3m", "property": "orbital make-up of the electronic states", "method": {"name": "r²SCAN+rVV10, with Löwdin's projections of the states", "program": "our DFT code", "known_error": "In our tests on 61 crystals, our DFT code and VASP agreed within 0.05 eV on a centre and 1 point on a share nine times in ten, but another choice of orbitals often changes a share by 10 to 60% of itself, and typically moves a centre by 0.1 eV, or by 0.3 for an early metal's d and 0.7 for a metal's p."}, "notes": ["Our DFT code projects the states on free atoms' orbitals, made orthogonal by Löwdin's method, and our own script averages over energy, so counts and shares are approximate.", "A shell's centre is the mean energy of the middle 80% of its filled states, over all its element's atoms, and its marks are the means around their 10% and 90% points. Its count includes its share of the bonds, so a formally empty shell has one too.", "Energies are from the valence-band top, and states are counted down to −17 eV. A shell may have gaps between its marks, so its centre is a mean and needn't be a level. Weight in a distant band can pull a mark far out, and the centre too.", "The shares of the highest filled and the lowest empty state are means over any states that are degenerate with them. Those within 0.3 eV can differ, since a flatter band nearby can outweigh that state.", "The rest of the states lies in shells that aren't named, such as most elements' outer s, or in no orbital, as between the atoms. Most metals' empty p shells aren't projected on, so their neighbours' counts and shares take in part of that weight.", "The empty d shells of Sr and Ca are projected on for the shares, and not for the counts.", "The d shells of Sr and Ca are wide enough to take in part of the neighbours' states, so their weight in the filled states can be too high.", "These states are calculated without spin–orbit coupling, which would split Te 5p.", "The remaining notes are on the crystal's structure and ground state.", "The gap in r²SCAN+rVV10 is typically 20 to 30% too narrow, by our tests.", "With spin–orbit coupling a gap in r²SCAN+rVV10 is usually too narrow, so it needn't be nearer the real one than the gap without."], "values": {"filled_shells": {"Te 5s": {"electrons_per_atom": 1.8, "centre_eV": -9.91, "lower_mark_eV": -10.2, "upper_mark_eV": -9.8}, "Te 5p": {"electrons_per_atom": 5.4, "centre_eV": -1.49, "lower_mark_eV": -2.5, "upper_mark_eV": -0.7}}, "shares_within_0.3_eV_of_the_valence_band_top_percent": {"Te 5p": 93, "Sr 4d": 3, "Ca 3d": 2, "the rest": 1}, "shares_within_0.3_eV_of_the_conduction_band_bottom_percent": {"Sr 4d": 52, "Ca 3d": 40, "Te 5p": 2, "the rest": 5}, "shares_of_the_highest_filled_state_percent": {"Te 5p": 99, "the rest": 1}, "shares_of_the_lowest_empty_state_percent": {"Sr 4d": 54, "Ca 3d": 41, "the rest": 5}}, "structure": {"cell": {"a": 4.599, "c": 22.555}, "sites": [["Sr", "3a", 0, 0, 0], ["Ca", "3b", 0, 0, 0.5], ["Te", "6c", 0, 0, 0.2458]], "relaxed_in": "r²SCAN+rVV10", "starting_structure": "a calculated one from the Alexandria database"}, "ground_state": {"method": "r²SCAN+rVV10", "program": "our DFT code", "energy_above_hull_meV_per_atom": 6, "magnetic_order": "none"}, "run_times": {"this_property": ["Our DFT code, r²SCAN+rVV10 single point with density of states, 2 runs (4 atoms, 7×7×7 k-mesh, 14×14×14 k-mesh for the density of states): 11 to 16 s each on 16 vCPUs (AMD EPYC).", "Of these, the runs added for the analysis of the shells (methods run: r²SCAN+rVV10) used 4.3 vCPU-minutes.", "Of these, the runs added for the analysis of the band edges (methods run: r²SCAN+rVV10) used 2.9 vCPU-minutes.", "A calculation may also rest on runs that weren't added for it."]}}